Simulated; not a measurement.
{"formula": "LiAlO2", "space_group": "P4_12_12", "property": "relaxed structure and ground state", "method": {"name": "r²SCAN", "program": "dft", "in_general": "The crystal is relaxed with density functional theory in a plane-wave PAW code, using r²SCAN, a meta-GGA functional, with spin. DFT starts from a learned potential's guess (PET-MAD or PET-OMat) where that lies near the starting structure, and from the starting structure too where the guess goes far. A few collinear magnetic orders are tried wherever a moment survives, and the relaxation keeps the starting symmetry unless such an order lowers it. All this is at 0 K, for perfectly ordered crystals, without zero-point energy, spin–orbit coupling, a Hubbard U or long-range dispersion forces."}, "values": {"volume_Å3_per_atom": 10.39, "density_g_per_cm3": 2.63, "formation_energy_eV_per_atom": -2.957, "cohesive_energy_eV_per_atom": 5.67, "band_gap_eV": 5.5, "least_direct_gap_eV": 5.5, "magnetic_order": "none"}, "structure": {"cell": {"a": 5.161, "c": 6.244}, "sites": [["Li", "4a", 0.1864, 0.1864, 0], ["Al", "4a", 0.8245, 0.8245, 0], ["O", "8b", 0.1646, 0.792, 0.9786]], "relaxed_in": "r²SCAN", "starting_structure": "a measured one from the Crystallography Open Database", "before_relaxation": {"space_group": "P4_12_12", "cell": {"a": 5.159, "c": 6.27}, "sites": [["Li", "4a", 0.1864, 0.1864, 0], ["Al", "4a", 0.8261, 0.8261, 0], ["O", "8b", 0.1631, 0.7903, 0.9774]]}}, "measured": ["Measured at 345 K: a = 5.159 Å and c = 6.270 Å (Wiedemann et al., Chemistry of Materials, 2016; COD 4002659). The relaxed volume is 0.3% smaller. In the measured cell, the relaxed fractional coordinates put every atom within 0.02 Å of its measured place."], "notes_on_the_results": {"notes": ["Relaxed LiAlO₂: space group P4_12_12, 16 atoms in the primitive cell, 10.39 Å³ per atom, 2.63 g/cm³", "Neighbours: Li has 4 O (2 at 1.94 and 2 at 2.04 Å) [LiO₄, with angles of 84, 111 and 123°]. Al has 4 O (2 at 1.76 and 2 at 1.77 Å) [AlO₄ tetrahedron, angles 101 to 112°]. O has 2 Al at 1.76 and 1.77 Å and 2 Li at 1.94 and 2.04 Å. The shortest Li–Al distance is 2.64 Å, Li–Li 3.09 Å and Al–Al 3.11 Å.", "Formation energy: −2.957 eV per atom, from bcc Li (space group Im-3m), fcc Al (space group Fm-3m) and O₂ molecules.", "Magnetism: no moments survive from a start with parallel spins.", "Band gap (r²SCAN): 5.50 eV, direct, at Γ."]}, "run_times": {"this_calculation": ["r²SCAN single point, 2 runs (16 atoms): 14 s (216 k-points) and 19 s (64 k-points, spin-polarised) on 4 vCPUs (Intel Xeon).", "r²SCAN relaxation (16 atoms, 64 k-points, 4 steps): 13 s on 4 vCPUs (Intel Xeon).", "r²SCAN single point with band energies, 2 runs (16 atoms, 64 k-points): 11 s (bands at 3 k-points) and 26 s (bands at 58 k-points) on 4 vCPUs (Intel Xeon).", "Together these used 5.5 vCPU-minutes."]}}